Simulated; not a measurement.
{"formula": "KOs2O6", "space_group": "Fd-3m", "property": "sound speeds, the Debye temperature, and rough estimates of the thermal conductivity", "method": {"name": "Christoffel's equation for sound, starting from the crystal as relaxed in rVV10", "program": "VASP 6.6.1", "run_in": "rVV10", "by_quantity": ["Debye temperature, longitudinal speed of sound, transverse speed of sound: rVV10, from the elastic constants"], "in_general": "The elastic constants, from strained cells in the ground state's own method, give the speeds and the Debye temperature. Cahill's model gives the conductivity of a glass, and Slack's formula a rough one for the crystal, with no scattering calculated and the anharmonicity guessed from Poisson's ratio. In our test on 51 measured crystals, with r²SCAN's elastic constants, Slack's was typically off by a factor of 2.6, either way. The ground state's own program gives the stresses. Our own scripts fit the elastic constants to them, and apply the published formulas."}, "caution": "Some of these results are doubtful; see the notes after them.", "values": {"longitudinal_sound_speed_of_a_polycrystal_in_km/s": 5.93, "shear_sound_speed_of_a_polycrystal_in_km/s": 3.43, "Debye_mean_of_the_sound_speeds_in_km/s": 3.8, "highest_sound_speed_in_any_direction_in_km/s": 6.12, "lowest_sound_speed_in_any_direction_in_km/s": 3.1, "acoustic_impedance_of_a_polycrystal_in_MRayl": 37.9, "Debye_temperature_from_the_elastic_constants_in_K": 460, "least_lattice_thermal_conductivity_at_300_K_by_Cahill's_model_in_W/(m_K)": 1.02, "lattice_thermal_conductivity_at_300_K_by_Slack's_formula_in_W/(m_K)": null}, "structure": {"origin_choice": 2, "cell": {"a": 10.229}, "sites": [["K", "8a", 0.125, 0.125, 0.125], ["Os", "16d", 0.5, 0.5, 0.5], ["O", "48f", 0.433, 0.125, 0.125]], "relaxed_in": "rVV10", "starting_structure": "a measured one from the Crystallography Open Database"}, "notes_on_the_results": {"notes": ["Sound, from the elastic constants by VASP's rVV10: in a polycrystal 5.93 km/s lengthwise and 3.43 in shear, from a bulk modulus of 124 GPa, a shear modulus of 75.5 GPa and a density of 6.40 g/cm³. Its acoustic impedance is 37.9 MRayl.", "The three waves' speeds in km/s are 5.67, 3.68 and 3.68 along a. Over all directions they range from 3.10 to 6.12.", "Debye temperature: 460 K, from a mean speed of 3.80 km/s, which is over the single crystal's directions and weights the slowest waves most.", "Cahill's model gives 1.02 W/(m K) at 300 K for the conductivity that its lattice would have as a glass, which is roughly the least that it could have.", "In rVV10 it is a metal, whose electrons carry and scatter heat, so Slack's estimate is left out.", "A strain moves atoms by up to 0.07 Å, so a constant may depend on the strain's size."]}, "run_times": {"this_calculation": ["The learned potential PET-OMat, finite-difference Hessian to precondition DFT's relaxation, 3 runs (18 atoms): 10 to 14 s each on 4 vCPUs (AMD EPYC), summing to 37 s.", "VASP, rVV10 relaxation in a fixed cell for the elastic constants, 3 runs (18 atoms, 8×8×8 k-mesh): from 3.5 min (2 steps) to 33 min (5 steps) on 32 vCPUs, summing to 48 min.", "VASP, rVV10 single point for the elastic constants (18 atoms, 8×8×8 k-mesh): 2.3 min on 32 vCPUs (AMD EPYC).", "Together these used 27 vCPU-hours."]}}